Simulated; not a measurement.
{"formula": "YRhZnGe2", "space_group": "I-4m2", "property": "plasma frequency and Fermi velocity", "method": {"name": "r²SCAN", "program": "The DFT code and BoltzTraP2 26.3.1", "known_error": "In our tests on 28 metals, its plasma frequencies missed the measured ones by 13% in the median and were mostly too high, most of all in the magnets Fe and FeSn, at 1.7 and 2.6 times the measured."}, "notes": ["BoltzTraP2 interpolated the bands from 210 irreducible k-points. The sums over the Fermi surface are at 300 K, without spin–orbit coupling. The plasma frequency is Drude's, unscreened. All electrons are taken to have one mean free path λ, which isn't calculated. Correlations that make electrons heavier are left out."], "structure": {"cell": {"a": 4.027, "c": 10.8}, "sites": [["Y", "2a", 0, 0, 0], ["Rh", "2c", 0, 0.5, 0.25], ["Zn", "2d", 0, 0.5, 0.75], ["Ge", "4e", 0, 0, 0.3861]], "relaxed_in": "r²SCAN", "starting_structure": "a calculated one from the Alexandria database"}, "values": {"plasma_frequency_eV": 3.84, "rms_fermi_velocity_1e5_m_per_s": 5.57, "resistivity_times_mean_free_path_1e-16_ohm_m2": 19.2, "lowest_plasma_frequency_eV": 3.7, "highest_plasma_frequency_eV": 4.11, "resistivity_times_mean_free_path_along_best_axis_1e-16_ohm_m2": 16.2, "resistivity_times_mean_free_path_along_worst_axis_1e-16_ohm_m2": 21.2}, "ground_state": {"method": "r²SCAN", "program": "dft", "energy_above_hull_meV_per_atom": 33, "magnetic_order": "none"}, "notes_on_the_results": {"notes": ["The plasma frequency is 3.70 eV in the ab plane and 4.11 along c, with a root mean square of 3.84. On their own k-mesh, these sums have 0.32 states per eV and atom at the Fermi level.", "The resistivity times λ is 21.2 × 10⁻¹⁶ Ω m² in the ab plane and 16.2 along c, with a harmonic mean of 19.2."]}, "run_times": {"this_property": ["r²SCAN single point with band energies, 3 runs (5 atoms, 512 k-points): from 11 s (bands at 89 k-points) to 27 s (bands at 320 k-points) on 4 vCPUs (AMD EPYC), summing to 58 s.", "BoltzTraP2, band interpolation and Boltzmann transport, 2 runs (5 atoms, 3 bands): 5 s (89 irreducible k-points) and 5 s (210 irreducible k-points) on 4 vCPUs (AMD EPYC).", "Together these used 4.5 vCPU-minutes."]}}